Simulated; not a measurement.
{"subject": "ZnO with Pb on 2.78% of the Zn sites (1.2×10²¹ cm⁻³)", "series": ["Dopants on 2.78% of the Zn sites of ZnO (1.2×10²¹ cm⁻³)", "Pb on Zn in ZnO"], "host": {"name": "ZnO", "space_group": "P6_3mc", "conventional_vectors_ang": {"a": [3.235, 0.0, 0.0], "b": [-1.618, 2.802, 0.0], "c": [0.0, 0.0, 5.212]}, "about": "Its lattice was relaxed beforehand in our DFT code, with r²SCAN.", "conduction_edge_at": "Γ", "valence_edge_at": "Γ"}, "cell": {"about": "One neutral dopant in a periodic cell with the undoped lattice, so the dopants form an ordered array, all of them substitutional, with no pairs, clusters or compensating defects. It doesn't show whether so much can be dissolved, or how much of it would be active in a real sample. In particular, one neutral dopant can't form a negative DX centre by taking another's electron.", "formula": "Zn35O36Pb", "nearest_dopants_apart_ang": 9.7, "vectors_ang": [[9.706, 0.0, 0.0], [4.853, 8.406, 0.0], [0.0, 0.0, 10.423]]}, "structure": {"method": "r²SCAN in VASP 6.6.1 (our patched build), on a k-mesh of 3×3×3, through Γ, with our own optimiser. PBEsol first relaxed 6 starts with no symmetry in a cell of 72 atoms: the dopant on its site, with its neighbours moved out or in, with a bond broken in either of two ways, and shaken. r²SCAN then relaxed the lowest few there, each with the symmetry that it nearly had, and the best once more with no symmetry and a bond stretched. That search was repeated in a cell of 32 atoms, where free electrons cost more, and its best form, if new, was tried too. A form with less symmetry is taken only if it's lower by about 0.03 eV. In r²SCAN, a dopant whose valence differs from the replaced atom's began with a moment, and unless one is given lost it, or was lower without it. A hybrid's own relaxation, which wasn't run, might trap a carrier that this leaves free.", "known_error": "The search can miss a lower form for a dopant with two or more spare electrons. ", "site": "Zn site, beside 4 O", "point_group": "3m", "keeps_the_site's_symmetry": true, "dopant's_move_ang": 0.13, "bonds_ang": ["O 2.274", "O 2.274", "O 2.274", "O 2.411"], "the_replaced_atom's_bonds_ang": ["O 1.971", "O 1.971", "O 1.971", "O 1.978"], "atoms_near_the_dopant_ang": ["Pb 0.000 0.000 0.000", "O -1.806 -1.042 -0.908", "O 0.000 2.085 -0.908", "O 1.806 -1.042 -0.908", "O 0.000 0.000 2.411", "Zn -1.681 -0.970 2.600", "Zn 0.000 1.941 2.600", "Zn 1.681 -0.970 2.600", "Zn 1.630 2.836 -0.142", "Zn -1.641 -2.830 -0.142", "Zn 3.271 -0.006 -0.142", "Zn 1.641 -2.830 -0.142", "Zn -3.271 -0.006 -0.142", "Zn -1.630 2.836 -0.142", "O 0.000 0.000 -3.396", "Zn -1.639 -0.946 -2.866", "Zn 0.000 1.893 -2.866", "Zn 1.639 -0.947 -2.866", "O 1.604 2.796 1.839", "O -1.619 -2.787 1.839", "O 3.223 -0.008 1.839", "O 1.619 -2.787 1.839", "O -3.223 -0.008 1.839", "O -1.604 2.796 1.839", "O 3.234 1.867 -0.744", "O 0.000 -3.734 -0.744", "O -3.234 1.867 -0.744"]}, "lattice_strain": {"method": "r²SCAN in VASP 6.6.1 (our patched build): the doped cell's stress, less the undoped cell's and corrected for the plane waves' cutoff and the forces left on its atoms, over the host's stiffness. This is the strain that would free the cell, to first order, averaged over the dopant's orientations. It includes the free carriers' own effect. The bands below are at the undoped lattice, and the gap's further change is the undoped host's under this strain, in r²SCAN.", "known_error": "Against measured lattices, for 17 dopants in Si, Ge, diamond, GaAs, GaSb and two oxides, the median error in the strain over the dopants' density was 0.25 Å³, or 9%, with every sign right, which passed our check. In those oxides, Nb's in SrTiO₃ was 1% too large, and Sn's in In₂O₃ 37% too small. It has no layered host.", "mean_linear_strain_percent": 0.513, "by_axis_percent": {"across c": 0.428, "along c": 0.684}, "linear_strain_over_the_dopants'_density_ang3": 4.37, "gap's_further_change_eV": -0.026}, "bands": {"method": "Each method is a self-consistent run in VASP 6.6.1 (our patched build) on the structure above, with a Gaussian smearing of 0.08 eV and no spin–orbit coupling. Our own script unfolds its orbitals by projecting them on the host's Bloch states. A doped cell's band edge is where most of the weight of the host's edge state has gone, so the dopant's own states may lie in the gap beyond it. Where the dopant splits degenerate states, an edge or valley is the mean of those that fold onto one k-point of the cell. Changes are from the same cell with no dopant, and an edge's own shift is against the mean potential at the cores of the host's atoms beyond the dopant's neighbours. A share on an atom is that of the weight within all the atoms' spheres. Carriers count as free where over half of their orbital (or 35%, if that gives a whole number of them) lies on the host's few states nearest the edge, or nearly all on its nearest dozen, and the edge itself holds some. Two filled orbitals that share one such state evenly count as one. The plane waves reach 430 eV, with the PAW files O_GW, Pb_d_GW and Zn_GW. HSE06 takes Pb_d for the dopant. Levels are from the doped cell's valence edge, and their ranges are over the k-points that were run. The dopant's own are the states with over a quarter of their weight on it, within the energies that were looked at. For these levels, an edge that isn't well defined is taken as the undoped cell's, aligned by the potential at the cores, or, in a cell with no free carriers or partly filled band, as its lowest empty level, if that is higher.", "known_error": "Which of a dopant's carriers are bound, and its own levels, weren't checked against measurements, and one dopant in a cell can't be a mixture of charge states. Mo on 6.25% of In₂O₃'s In sites has no free electrons here in HSE06, though measured Mo-doped films have 2 to 5×10²⁰ cm⁻³. In our tests on F in ZnO and Al in Si, a cutoff of 620 eV with finer grids moved the meta-GGAs' change of gap, Fermi level and mass by at most 1%. For Al in 54 atoms of Si, a finer k-mesh moved HSE06's by 3%, 1% and under 1%. The array's shape matters. For 147 dopants in two shapes of cell, scaled to one concentration, r²SCAN's change of gap differed by a median of 0.012 eV (28% of it), and for one in ten by over 0.04 eV, or more than its own size.", "HSE06, a screened hybrid": {"k_mesh": "2×2×2, shifted off Γ", "spin": "It was run without spin.", "outcome": "It gives no free carriers.", "undoped_gap_eV": 2.514, "conduction_edge": {"note": "It isn't well defined, since the dopant spreads its weight over levels that lie well apart.", "split_between": [{"shift_eV": -1.746, "weight_percent": 30}, {"shift_eV": 0.482, "weight_percent": 68}]}, "valence_edge": {"shift_eV": 0.009, "weight_kept_percent": 93, "on_the_dopant_percent": 0.1}, "gap_between_the_cell's_filled_and_empty_bands_at_the_k_points_run_eV": 1.938, "conduction_band_at_the_level_that_one_electron_for_each_dopant_would_reach": {"slope_over_the_undoped_band's": 0.92, "with_only_the_seven_nearest_put_down_to_the_array": 0.91, "with_the_array's_own_slowing": 0.76, "weight_kept_percent": 81, "on_the_dopant_percent": 3.2, "mostly_in_its_shell": "s", "on_the_replaced_atom_when_undoped_percent": 1.3}, "impurity_bands_in_the_gap": [{"range_at_its_few_k_points_eV": [0.76, 1.05], "on_the_dopant_percent": 22, "on_its_neighbours_percent": 60, "can_hold_electrons": 2}], "energies_looked_at_eV": [-1.1, 6.5], "notes": ["Its k-mesh is too coarse to give a wide band's mean level or filling, and may part one such band into several entries."]}, "r²SCAN, a meta-GGA": {"k_mesh": "4×4×4, shifted off Γ", "spin": "It was run without spin.", "outcome": "It gives no free carriers.", "undoped_gap_eV": 1.232, "conduction_edge": {"note": "It isn't well defined, since the dopant spreads its weight over levels that lie well apart.", "split_between": [{"shift_eV": -0.989, "weight_percent": 40}, {"shift_eV": 0.56, "weight_percent": 56}]}, "valence_edge": {"shift_eV": 0.014, "weight_kept_percent": 93, "on_the_dopant_percent": 0.1}, "gap_between_the_cell's_filled_and_empty_bands_at_the_k_points_run_eV": 1.171, "conduction_band_at_the_level_that_one_electron_for_each_dopant_would_reach": {"slope_over_the_undoped_band's": 0.93, "with_only_the_seven_nearest_put_down_to_the_array": 0.92, "with_the_array's_own_slowing": 0.76, "weight_kept_percent": 80, "on_the_dopant_percent": 3.4, "mostly_in_its_shell": "s", "on_the_replaced_atom_when_undoped_percent": 1.2}, "impurity_bands_in_the_gap": [{"mean_eV": 0.55, "range_eV": [0.23, 0.61], "filled_percent": 100, "on_the_dopant_percent": 22, "on_its_neighbours_percent": 55, "can_hold_electrons": 2}], "energies_looked_at_eV": [-1.1, 5.3]}, "TASK, a meta-GGA made for band gaps": {"k_mesh": "4×4×4, shifted off Γ", "spin": "It was run without spin.", "outcome": "It gives no free carriers.", "undoped_gap_eV": 2.069, "conduction_edge": {"note": "It isn't well defined, since the dopant spreads its weight over levels that lie well apart.", "split_between": [{"shift_eV": -1.687, "weight_percent": 25}, {"shift_eV": 0.421, "weight_percent": 72}]}, "valence_edge": {"shift_eV": 0.02, "weight_kept_percent": 93, "on_the_dopant_percent": 0.1}, "gap_between_the_cell's_filled_and_empty_bands_at_the_k_points_run_eV": 1.853, "conduction_band_at_the_level_that_one_electron_for_each_dopant_would_reach": {"slope_over_the_undoped_band's": 0.93, "with_only_the_seven_nearest_put_down_to_the_array": 0.92, "with_the_array's_own_slowing": 0.78, "weight_kept_percent": 82, "on_the_dopant_percent": 3.2, "mostly_in_its_shell": "s", "on_the_replaced_atom_when_undoped_percent": 1.2}, "impurity_bands_in_the_gap": [{"mean_eV": 0.57, "range_eV": [0.36, 0.62], "filled_percent": 100, "on_the_dopant_percent": 22, "on_its_neighbours_percent": 57, "can_hold_electrons": 2}], "energies_looked_at_eV": [-1.1, 6.0]}, "LAK, a meta-GGA made for gaps and bonding": {"k_mesh": "4×4×4, shifted off Γ", "spin": "It was run without spin.", "outcome": "It gives no free carriers.", "undoped_gap_eV": 1.465, "conduction_edge": {"note": "It isn't well defined, since the dopant spreads its weight over levels that lie well apart.", "split_between": [{"shift_eV": -1.166, "weight_percent": 35}, {"shift_eV": 0.515, "weight_percent": 62}]}, "valence_edge": {"shift_eV": 0.016, "weight_kept_percent": 93, "on_the_dopant_percent": 0.1}, "gap_between_the_cell's_filled_and_empty_bands_at_the_k_points_run_eV": 1.35, "conduction_band_at_the_level_that_one_electron_for_each_dopant_would_reach": {"slope_over_the_undoped_band's": 0.93, "with_only_the_seven_nearest_put_down_to_the_array": 0.92, "with_the_array's_own_slowing": 0.77, "weight_kept_percent": 81, "on_the_dopant_percent": 3.3, "mostly_in_its_shell": "s", "on_the_replaced_atom_when_undoped_percent": 1.2}, "impurity_bands_in_the_gap": [{"mean_eV": 0.56, "range_eV": [0.28, 0.61], "filled_percent": 100, "on_the_dopant_percent": 22, "on_its_neighbours_percent": 55, "can_hold_electrons": 2}], "energies_looked_at_eV": [-1.1, 5.5]}, "agreement": "The methods agree on the number of free carriers."}, "run_times": ["PBEsol relaxation of a doped cell in VASP, 12 runs (32 to 72 atoms): 101 to 1,106 s each on 8 vCPUs (AMD EPYC, Intel Xeon).", "r²SCAN relaxation of a doped cell in VASP, 4 runs (32 to 72 atoms): 1,553 to 5,409 s each on 32 vCPUs (AMD EPYC, Intel Xeon).", "r²SCAN relaxation of a doped cell in VASP, 4 runs (32 atoms): 891 to 3,264 s each on 16 vCPUs (AMD EPYC, Intel Xeon).", "r²SCAN bands of the doped cell in VASP (72 atoms): 790 s on 32 vCPUs (Intel Xeon).", "r²SCAN stress of the doped cell in VASP (72 atoms): 1,549 s on 16 vCPUs (AMD EPYC).", "r²SCAN stress of the undoped cell in VASP (72 atoms): 1,327 s on 16 vCPUs (AMD EPYC).", "r²SCAN bands of the undoped cell in VASP (72 atoms): 397 s on 32 vCPUs (AMD EPYC).", "TASK bands of the doped cell in VASP (72 atoms): 623 s on 32 vCPUs (AMD EPYC).", "TASK bands of the undoped cell in VASP (72 atoms): 701 s on 32 vCPUs (AMD EPYC).", "LAK bands of the doped cell in VASP (72 atoms): 757 s on 32 vCPUs (AMD EPYC).", "LAK bands of the undoped cell in VASP (72 atoms): 556 s on 32 vCPUs (AMD EPYC).", "HSE06 bands of the doped cell in VASP (72 atoms): 3,971 s on 32 vCPUs (AMD EPYC).", "HSE06 bands of the undoped cell in VASP (72 atoms): 3,887 s on 32 vCPUs (Intel Xeon)."]}